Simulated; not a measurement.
{"formula": "KErW2O8", "space_group": "C2/c", "property": "surface energy and band edges", "of": {"face": "(0 2 1)", "termination": "O (out of 3 O), with O at 0.97 Å, K at 1.31 Å, 2 O (out of 3 O) at 1.49 Å and W2O at 1.69 Å beneath it as cut"}, "method": {"name": "r²SCAN on a slab, with HSE06 for the band edges that are marked so", "program": "our DFT code", "known_error": "In our tests on ten faces, ionisation energies were on average 0.4 eV off in HSE06 and 0.8 in r²SCAN, and up to 1.1 and 1.7 too low (MgO), and seven faces' affinities 0.3 and 0.4 eV off on average, and up to 0.9 and 1.2; the surface energy is untested."}, "notes": ["The band edges are the crystal's own, and leave out the face's states in the gap.", "The cut isn't flat, but goes round some atoms.", "The band edges leave out the 4f levels of Er, which may really lie in the gap and set the ionisation energy or the affinity.", "The slab is bare and stoichiometric. A learned potential (PET-OMat) chose its cut and starting positions, from which r²SCAN relaxed it, with its middle held. A reconstruction may have been missed.", "The values leave out spin–orbit coupling.", "The remaining notes are on the crystal's structure and ground state.", "Er is calculated as trivalent, with its 4f electrons held in the core, so their moment and levels are left out. Its PAW file is pslibrary's, regenerated with an added f projector that was set by agreement with VASP.", "The gap in r²SCAN is usually too narrow, but the 4f levels that are left out, above all Pr's and Tb's, can really lie inside a wide gap, and make the real one narrower still.", "The ground state's values with spin–orbit coupling are our DFT code's without it, plus the changes that VASP finds in r²SCAN, since our DFT code can't add it with our PAW files that hold 4f electrons in the core."], "structure": {"cell": {"a": 10.614, "b": 10.287, "c": 7.516, "beta": 130.8}, "sites": [["K", "4e", 0, 0.2006, 0.25], ["Er", "4e", 0, 0.7722, 0.25], ["W", "8f", 0.1974, 0.5005, 0.7361], ["O", "8f", 0.0232, 0.391, 0.9692], ["O", "8f", 0.125, 0.0825, 0.6885], ["O", "8f", 0.1918, 0.4236, 0.4443], ["O", "8f", 0.2235, 0.1579, 0.1231]], "relaxed_in": "r²SCAN", "starting_structure": "a calculated one from the Materials Project", "slab": {"atoms": 120, "thickness_A": 19.1, "surface_cell": {"a": 7.68, "b": 10.61, "gamma": 93.0}}}, "values": {"surface_energy_J_per_m2": 0.9, "ionisation_energy_eV": 7.64, "electron_affinity_eV": 3.57, "ionisation_energy_hse06_eV": 8.41, "electron_affinity_hse06_eV": 3.29, "gap_at_face_eV": 3.34, "filled_surface_states_above_valence_top_eV": 0.73, "tensile_surface_stress_averaged_over_directions_N_per_m": 0.6, "outer_atoms_move_out_from_slab_middle_A": {"O": 0.08}}, "ground_state": {"method": "r²SCAN", "program": "our DFT code", "energy_above_hull_meV_per_atom": 0, "magnetic_order_without_4f_moments": "none"}, "notes_on_the_results": {"notes": ["The cut breaks 14.7 K–O (2.79 to 3.35 Å), 9.8 Er–O (2.25 to 2.69 Å) and 4.9 W–O (2.10 to 2.30 Å) bonds per nm², for the two new faces together."]}, "run_times": {"this_property": ["The learned potential PET-OMat, first guess at the structure, which DFT may not use (24 atoms): 16 s on 4 vCPUs (AMD EPYC).", "The learned potential PET-OMat, screening and relaxations of candidate slabs, 3 runs (at most 128 atoms): from 3.2 min (1 face) to 12 min (12 faces) on 16 vCPUs, summing to 19 min.", "Our DFT code, r²SCAN relaxation in a fixed cell, 6 runs (cell with vacuum): from 33 s (48 atoms, 9 k-points, 8 steps) to 93 s (120 atoms, 6 k-points, 7 steps) on 16 vCPUs, summing to 5.7 min.", "Our DFT code, r²SCAN single point, 8 runs (cell with vacuum): from 10 s (48 atoms, 4 k-points) to 47 s (120 atoms, 6 k-points) on 16 vCPUs, summing to 3.0 min.", "Our DFT code, r²SCAN single point, 4 runs: from 13 s (24 atoms, 36 k-points) to 19 s (48 atoms, 4 k-points, cell with vacuum) on 4 vCPUs (AMD EPYC), summing to 58 s.", "Our DFT code, r²SCAN single point with band energies, 3 runs (cell with vacuum): from 48 s (72 atoms, 9 k-points, bands at 20 k-points) to 3.2 min (120 atoms, 6 k-points, bands at 17 k-points) on 16 vCPUs, summing to 5.0 min.", "Our DFT code, r²SCAN single point with band energies, 2 runs (24 atoms, bands at 1 k-point): 8 s (16 k-points) and 8 s (3×3×3 k-mesh) on 4 vCPUs (AMD EPYC).", "Our DFT code, HSE06 single point with band energies (24 atoms, 16 k-points, bands at 2 k-points): 68 s on 16 vCPUs (AMD EPYC).", "Our DFT code, HSE06 single point, 2 runs (48 atoms, 4 k-points, cell with vacuum): 7.8 to 11 min each on 16 vCPUs (AMD EPYC).", "Our DFT code, HSE06 single point (72 atoms, 4 k-points, cell with vacuum): 24 min on 32 vCPUs (AMD EPYC).", "Together these used 27 vCPU-hours.", "These runs were for 3 cuts of its faces together."]}}